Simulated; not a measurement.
{"formula": "MoSe2", "space_group": "P6_3/mmc", "property": "relaxed structure and ground state", "method": {"name": "vdW-DF2", "program": "VASP 6.6.1", "in_general": "The crystal is relaxed with density functional theory in VASP, a plane-wave PAW code, using vdW-DF2, a nonlocal van der Waals functional, with spin. DFT starts from a learned potential's guess (PET-MAD or PET-OMat) where that lies near the starting structure, and from the starting structure too where the guess goes far. A few collinear magnetic orders are tried wherever a moment survives, and the relaxation keeps the starting symmetry unless such an order lowers it. All this is at 0 K, for perfectly ordered crystals, without zero-point energy, spin–orbit coupling or a Hubbard U. VASP gives the energies, forces and stresses, and our own optimiser moves the atoms and the cell, with the stress corrected for the finite cutoff."}, "structure": {"cell": {"a": 3.448, "c": 13.673}, "sites": [["Mo", "2c", "1/3", "2/3", 0.25], ["Se", "4f", "1/3", "2/3", 0.626]], "relaxed_in": "vdW-DF2", "starting_structure": "a calculated one from the Materials Project", "before_relaxation": {"space_group": "P6_3/mmc", "cell": {"a": 3.322, "c": 13.543}, "sites": [["Mo", "2c", "1/3", "2/3", 0.25], ["Se", "4f", "1/3", "2/3", 0.6278]]}}, "values": {"volume_Å3_per_atom": 23.46, "density_g_per_cm3": 5.99, "formation_energy_eV_per_atom": -0.558, "band_gap_eV": 0.83, "least_direct_gap_eV": 1.14, "magnetic_order": "none"}, "measured": ["Measured at an unlisted temperature: a = 3.288 Å and c = 12.900 Å (James and Lavik, Acta Crystallographica 16, 1183, 1963; COD 2310945). The relaxed volume is 16.6% larger. Only the cell is compared, since that entry's coordinates are uncertain."], "notes_on_the_results": {"notes": ["Relaxed MoSe₂: space group P6_3/mmc, 6 atoms in the primitive cell, 23.46 Å³ per atom, 5.99 g/cm³", "Neighbours: Mo has 6 Se at 2.61 Å [MoSe₆ trigonal prism]. Se has 3 Mo at 2.61 Å. The shortest Mo–Mo distance is 3.45 Å.", "The strongest bonds, judged by their lengths, form layers, and the shortest contact between those is Se–Se at 3.98 Å.", "Formation energy: −0.558 eV per atom, from bcc Mo (space group Im-3m) and trigonal Se (space group P3_121).", "Magnetism: no moments survive from a start with parallel spins.", "Band gap (vdW-DF2): 0.83 eV, indirect, from Γ to K. The least direct gap is 1.14 eV, at K."]}, "run_times": {"this_calculation": ["VASP, vdW-DF2 single point, 2 runs (6 atoms): 35 s (54 k-points, spin-polarised, light settings) and 47 s (400 k-points) on 16 vCPUs (AMD EPYC).", "The learned potential PET-OMat, finite-difference Hessian to precondition DFT's relaxation, 3 runs (6 atoms): 8 s each on 4 vCPUs (AMD EPYC), summing to 24 s.", "VASP, vdW-DF2 relaxation, 3 runs (6 atoms): from 76 s (98 k-points, 3 steps) to 2.1 min (243 k-points, 3 steps) on 16 vCPUs, summing to 4.9 min.", "VASP, vdW-DF2 single point with band energies (6 atoms, 243 k-points, bands at 125 k-points): 1.9 min on 16 vCPUs (AMD EPYC).", "Together these used 2.2 vCPU-hours."]}}